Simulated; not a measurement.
{"formula": "La3YSe6", "space_group": "Pnnm", "property": "refractive index and optical absorption", "method": {"name": "r²SCAN+rVV10 by independent particles, moved to HSE06's gap, without excitons, local fields, phonons or spin–orbit coupling", "program": "dft", "known_error": "In our tests on 54 crystals with direct gaps over 1.2 eV, it missed the refractive index measured below the gap by 3% on average, while Abbe numbers were about a quarter too high, and absorption near the edge was often only half the measured."}, "notes": ["r²SCAN+rVV10 misplaces the f levels of La, so the transitions from or to them are unreliable.", "The onsets share the error of HSE06's gap. In our tests on 150 semiconductors to which it gave 1 to 4 eV, HSE06 missed the measured gap by 0.3 eV on average, and was up to about 1 eV too narrow in ionic ones."], "caution": "Some of these results are doubtful; see the notes after them.", "structure": {"cell": {"a": 14.75, "b": 17.788, "c": 4.187}, "sites": [["La", "4g", 0.2498, 0.1012, 0], ["La", "4g", 0.3184, 0.8487, 0], ["La", "4g", 0.4521, 0.2811, 0], ["Y", "2a", 0, 0, 0], ["Y", "2c", 0, 0.5, 0], ["Se", "4g", 0.1047, 0.2463, 0], ["Se", "4g", 0.1246, 0.8872, 0], ["Se", "4g", 0.1862, 0.7096, 0], ["Se", "4g", 0.1897, 0.4763, 0], ["Se", "4g", 0.4066, 0.579, 0], ["Se", "4g", 0.4768, 0.1066, 0]], "relaxed_in": "r²SCAN+rVV10", "starting_structure": "a guess, made by putting other elements into another crystal's structure, and relaxing or resizing it with learned potentials"}, "values": {"refractive_index_at_long_wavelengths": 2.75, "electronic_permittivity": 7.58, "refractive_index_at_589_nm": 3.05, "refractive_index_at_589_nm_by_polarisation": {"along a": 3.02, "along b": 3.09, "along c": 3.04}, "birefringence_at_long_wavelengths": 0.045, "birefringence_at_589_nm": 0.065, "abbe_number": null, "onset_of_direct_absorption_at_1_per_μm_eV": 1.73, "onset_above_band_gap_eV": 0.65, "onset_of_direct_absorption_at_10_per_μm_eV": 2.89, "direct_absorption_at_589_nm_per_μm": 1.7, "efficiency_of_an_ideal_solar_cell_0.5_μm_thick_by_direct_absorption_percent": 16.1}, "ground_state": {"method": "r²SCAN+rVV10", "program": "dft", "energy_above_hull_meV_per_atom": 0, "magnetic_order": "none"}, "notes_on_the_results": {"notes": ["Every transition is moved up by 0.32 eV, which makes the least direct gap 1.08 eV, as in HSE06. That is also its band gap.", "The transition across r²SCAN+rVV10's least direct gap, at Γ, is weak: its Kane energy 2|p|²/m is 0.01 eV, as a mean over polarisations (0.04 along a, 0.00 along b and 0.00 along c). The first transition at that point whose mean Kane energy is 1 eV or more lies 1.69 eV higher.", "Direct absorption that is under 1 per μm, but can still matter in a thick piece, begins at the least direct gap of 1.08 eV.", "Some polarisation reaches 1 per μm at 1.55 eV, and at 2.17 eV all of them do, a spread of 0.62 eV. By axis, it is first reached at 1.72 eV along a, 1.55 eV along b and 2.17 eV along c.", "Up to 8 eV, the mean ε₂, smoothed by 0.1 eV, has a peak of 11 at 6.0 eV.", "Light of 589 nm lies above the direct gap, so the index there is the real part of a complex one, which we haven't tested and which can change fast with the wavelength. The mean index rises by 0.2318 from 656 to 486 nm, for an Abbe number of 8.8, which doesn't count, since the crystal absorbs at or near those wavelengths.", "Sunlight (AM1.5G) offers 44.6 mA/cm² above the band gap of 1.08 eV, of which a film 500 nm thick on a mirror, with no reflection at its front, absorbs 22.8. With only the radiative loss of a perfect absorber with that gap, a film's efficiency would be 16.1%.", "Spin–orbit coupling, which is left out, narrows the band gap by 0.06 eV, and may move the onsets by as much.", "The remaining notes are on the crystal's structure and ground state.", "At its size, the gap in r²SCAN+rVV10 is typically 20 to 40% too narrow, by our tests, and can be under half the real one."]}, "run_times": {"this_property": ["HSE06 single point with band energies (40 atoms, 6 k-points, bands at 3 k-points): 96 s on 32 vCPUs (Intel Xeon).", "r²SCAN+rVV10 single point with independent-particle optics (40 atoms, 28 k-points, 14-point k-mesh for the optics, 639 bands, k·p interpolation between the k-points): 5.6 min on 16 vCPUs (Intel Xeon).", "r²SCAN+rVV10 single point with independent-particle optics (40 atoms, 28 k-points, 1 k-point for the optics, 225 empty bands): 73 s on 16 vCPUs (AMD EPYC).", "Together these used 2.7 vCPU-hours."]}}